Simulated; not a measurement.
{"formula": "ZnNiGeO4", "space_group": "Cmcm", "property": "orbital make-up of the electronic states", "method": {"name": "r²SCAN+U (U = 2.4 eV on Ni), with Löwdin's projections of the states", "program": "our DFT code", "known_error": "In our tests on eleven compounds of Cr to Ni, VASP's U, which acts on other orbitals than our DFT code's, gave the d states 1 to 9 points more of the valence edge, in one made the lowest empty state another band's, and moved the d states' centre up by up to 0.4 eV and the anion's p down by up to 0.6 in the five where those were compared, while another choice of orbitals often changes a share by 10 to 60% of itself."}, "notes": ["Our DFT code projects the states on free atoms' orbitals, made orthogonal by Löwdin's method, and our own script averages over energy, so counts and shares are approximate.", "A shell's centre is the mean energy of the middle 80% of its filled states, over all its element's atoms, and its marks are the means around their 10% and 90% points. Its count includes its share of the bonds, so a formally empty shell has one too.", "What a shell has below the lowest energy that is counted, as in the 2s bands of N, O and F, is left out, so its count can be short.", "In our tests against measurement (in arXiv:1505.05245 and arXiv:2007.11150), r²SCAN put the d states of Zn and Cd 1.6 to 3.2 eV too high.", "Energies are from the valence-band top, and states are counted down to −12 eV, or −17 for Zn 3d and Ge 4s. A shell may have gaps between its marks, so its centre is a mean and needn't be a level. Weight in a distant band can pull a mark far out, and the centre too.", "The U lowers the filled states of the shell that it acts on and raises the empty ones, so these figures depend on its size.", "The shares of the highest filled and the lowest empty state are means over any states that are degenerate with them. Those within 0.3 eV can differ, since a flatter band nearby can outweigh that state.", "The remaining notes are on the crystal's structure and ground state.", "In our tests on oxides of divalent Mn or Ni, the gap in r²SCAN with a U was mostly too narrow, by up to 1.8 eV.", "r²SCAN+U can choose the wrong magnetic order, or give one to a crystal that really has none."], "caution": "Some of these results are doubtful; see the notes after them.", "values": {"filled_shells": {"Zn 3d": {"electrons_per_atom": 9.9, "centre_eV": -4.8, "lower_mark_eV": -5.8, "upper_mark_eV": -2.5}, "Ni 3d": {"electrons_per_atom": 8.2, "centre_eV": -2.42, "lower_mark_eV": -5.0, "upper_mark_eV": -0.8}, "Ge 4s": {"electrons_per_atom": 0.5, "centre_eV": -7.6, "lower_mark_eV": -8.0, "upper_mark_eV": -4.5}, "Ge 4p": {"electrons_per_atom": 1.0, "centre_eV": -4.68, "lower_mark_eV": -6.2, "upper_mark_eV": -2.1}, "O 2p": {"electrons_per_atom": 5.2, "centre_eV": -3.08, "lower_mark_eV": -6.3, "upper_mark_eV": -0.7}}, "shares_within_0.3_eV_of_the_valence_band_top_percent": {"O 2p": 73, "Ni 3d": 22, "Zn 3d": 3, "the rest": 1}, "shares_within_0.3_eV_of_the_conduction_band_bottom_percent": {"Ge 4s": 15, "O 2p": 10, "Ge 4p": 1, "Zn 3d": 1, "the rest": 74}, "shares_of_the_highest_filled_state_percent": {"O 2p": 81, "Ni 3d": 16, "Zn 3d": 2, "the rest": 1}, "shares_of_the_lowest_empty_state_percent": {"Ge 4s": 15, "O 2p": 6, "Zn 3d": 1, "the rest": 78}}, "structure": {"cell": {"a": 5.601, "b": 8.773, "c": 6.152}, "sites": [["Zn", "4c", 0, 0.3368, 0.25], ["Ni", "4a", 0, 0, 0], ["Ge", "4c", 0, 0.6519, 0.25], ["O", "8f", 0, 0.2321, 0.5209], ["O", "8g", 0.2392, 0.5157, 0.25]], "relaxed_in": "r²SCAN+U (U = 2.4 eV on Ni)", "starting_structure": "a calculated one from the Alexandria database"}, "ground_state": {"method": "r²SCAN+U", "program": "our DFT code", "energy_above_hull_meV_per_atom": 89, "magnetic_order": "antiferromagnetic"}, "notes_on_the_results": {"notes": ["The rest of the states lies in shells that aren't named, such as most elements' outer s, or in no orbital, as between the atoms. At the conduction-band bottom it is so large that the named shells are a poor description. Most metals' empty p shells aren't projected on, so their neighbours' counts and shares take in part of that weight.", "The remaining notes are on the crystal's structure and ground state.", "The crystal lies 89 meV per atom above another structure of this formula, one from OQMD in space group P4_122."]}, "run_times": {"this_property": ["Our DFT code, r²SCAN+U single point with density of states (28 atoms, 60 k-points, 594-point k-mesh for the density of states, spin-polarised): 50 s on 16 vCPUs (AMD EPYC)."]}}